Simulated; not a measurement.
{"formula": "KCe2CuS5", "space_group": "I4/mcm", "property": "refractive index and optical absorption", "method": {"name": "r²SCAN by independent particles, moved to HSE06's gap, without excitons, local fields, phonons or spin–orbit coupling", "program": "dft", "known_error": "In our tests on 54 crystals with direct gaps over 1.2 eV, it missed the refractive index measured below the gap by 3% on average, while Abbe numbers were about a quarter too high, and absorption near the edge was often only half the measured."}, "notes": ["The onsets share the error of HSE06's gap. In our three tests on gaps that end in an empty f level, HSE06 without spin–orbit coupling lay 0 to 1.1 eV above the measured optical gap.", "The remaining notes are on the crystal's structure and ground state.", "r²SCAN leaves the 4f electron of trivalent Ce at the Fermi level, which can make an insulator a metal. A partly filled 4f shell has several states in r²SCAN, and a calculation can end in one that is up to 0.1 eV per atom above the lowest.", "r²SCAN puts Cu's and Ag's filled d levels too high, so such a compound's gap is typically 0.6 to 1.1 eV too narrow, and can close."], "caution": "Some of these results are doubtful; see the notes after them.", "values": {"refractive_index_at_long_wavelengths": 3.57, "electronic_permittivity": 12.8, "refractive_index_at_589_nm": 2.5, "refractive_index_at_589_nm_by_polarisation": {"across c": 2.6, "along c": 2.29}, "birefringence_at_long_wavelengths": 0.112, "birefringence_at_589_nm": 0.31, "abbe_number": null, "onset_of_direct_absorption_at_1_per_μm_eV": 1.02, "onset_above_band_gap_eV": 0.1, "onset_of_direct_absorption_at_10_per_μm_eV": 1.22, "direct_absorption_at_589_nm_per_μm": 44, "efficiency_of_an_ideal_solar_cell_0.5_μm_thick_by_direct_absorption_percent": 27.7}, "structure": {"cell": {"a": 7.747, "c": 13.378}, "sites": [["K", "4a", 0, 0, 0.25], ["Ce", "8h", 0.1657, 0.6657, 0], ["Cu", "4b", 0, 0.5, 0.25], ["S", "4c", 0, 0, 0], ["S", "16l", 0.1444, 0.6444, 0.3714]], "relaxed_in": "r²SCAN", "starting_structure": "a calculated one from the Alexandria database"}, "ground_state": {"method": "r²SCAN", "program": "dft", "energy_above_hull_meV_per_atom": 69, "magnetic_order": "none"}, "notes_on_the_results": {"notes": ["Every transition is moved up by 0.66 eV, which makes the least direct gap 0.97 eV, as in HSE06. The band gap in HSE06 is 0.92 eV, and without phonons nothing is absorbed between the two.", "The transition across r²SCAN's least direct gap, at Γ, is weak: its Kane energy 2|p|²/m is 0.04 eV, as a mean over polarisations (0.06 across c and 0.00 along c). That is summed over the 2 transitions within about 0.03 eV of the lowest. No transition at that point up to 3.0 eV higher has a mean Kane energy of 1 eV.", "The polarisations' onsets lie close together: their spread, from where one reaches 1 per μm to where all do, is 0.05 eV.", "Up to 8 eV, the mean ε₂, smoothed by 0.1 eV, has peaks of 18 at 1.7 eV and 7.3 at 6.9 eV.", "Light of 589 nm lies above the direct gap, so the index there is the real part of a complex one, which we haven't tested and which can change fast with the wavelength. The mean index doesn't rise from 656 nm to 486, where it is 2.78 and 2.06, so it has no Abbe number.", "Sunlight (AM1.5G) offers 52.1 mA/cm² above the band gap of 0.92 eV, of which a film 500 nm thick on a mirror, with no reflection at its front, absorbs 47.8 by direct transitions. With only the radiative loss of a perfect absorber with that gap, a film's efficiency would be 27.7%. That is as uncertain as the absorption near the edge.", "The shift exceeds the gap that it corrects, so the strength of the absorption near the edge is uncertain. r²SCAN misplaces the f levels of Ce, so the transitions from or to them are unreliable.", "Spin–orbit coupling, which is left out, narrows the least direct gap by 0.15 eV, and may move the onsets by as much.", "The remaining notes are on the crystal's structure and ground state.", "Its Ce comes out tetravalent, with no moment, which is doubtful in a compound without N, O, F or Cl: in our tests Ce was trivalent in all 30 such compounds that had a gap and a measured structure, though most of their formulas ask for that. So the real crystal, if it exists, may have moments on Ce, and then a narrower gap or none, whatever the method's usual error."]}, "run_times": {"this_property": ["HSE06 single point with band energies, 2 runs (18 atoms, 75 k-points): 3.4 min (bands at 5 k-points) and 6.5 min (bands at 3 k-points) on 16 vCPUs.", "HSE06 single point (18 atoms, 75 k-points): 2.8 min on 16 vCPUs (Intel Xeon).", "r²SCAN single point with independent-particle optics (18 atoms, 5×5×5 k-mesh, 206 bands, k·p interpolation between the k-points): 2.9 min on 4 vCPUs (Intel Xeon).", "r²SCAN single point with independent-particle optics (18 atoms, 5×5×5 k-mesh, 1 k-point for the optics, 71 empty bands): 1.9 min on 4 vCPUs (Intel Xeon).", "Together these used 3.7 vCPU-hours."]}}